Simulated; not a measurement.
{"material": "amorphous La₀.₆Al₀.₄O₁.₅ on GaN", "family": "amorphous insulators on GaN and silicon carbide", "design": {"channel": "GaN", "host": "La", "guest": "Al", "share": 0.4, "nitrogen": 0}, "what": "one periodic stack of amorphous La₀.₆Al₀.₄O₁.₅ and GaN(0001), with two interfaces", "formula": "Al17Ga120La25H18N120O72", "method": "Quenched from the melt with the learned potential PET-MAD, and partly relaxed in r²SCAN with the channel's inner planes held. The barriers use this stack's line-up, HSE06 edges for the channel, and dielectric-dependent PBE0 edges for the vibrating glass. The channel is two mirrored halves, whose backs are capped with hydrogen and face each other across a gap.", "check_against_measurements": {"summary": "Barriers for holes were compared with 18 photoemission values from three groups, mostly of simple oxides on GaN. A change of insulator within one group's values was 0.63 eV off, against 1.03 eV for predicting no change, but among the metal oxides alone it was hardly better than predicting no change. Barriers for electrons failed the same check (1.6 eV off, no better than no change), and oxynitrides, the interface's own dipole and the other properties are unchecked.", "properties": {"barrier for holes": {"bar": "missed, with an error in a change of 0.63 eV, where 0.5 was allowed and predicting no change gives 1.03", "least_change_taken_as_resolved": "0.65 eV"}}, "failed": {"barrier for electrons": "an error in a change of 1.63 eV, against a bar of 0.50 and 1.60 for predicting no change"}}, "known_limit": "Against 12 measured cases on GaN and SiC, ten of this method's conduction edges were within about 0.8 eV, as often high as low. MgO's was about 3 eV too low, and that of an oxide of Al and Ti 1.5 eV too high. So a change in the barrier for electrons between insulators was no better than predicting none.", "caveats": ["By our own rule, a cell is partly crystallised if its cations' strongest Bragg peak is over half a perfect crystal's. Glassy ones have 0.15 to 0.4 of it, and some lie between.", "The hybrid's gaps of these glasses can miss those of real films by about 2 eV either way. Silica's is 9.9 eV against a measured 8.9 (Afanas'ev and Stesmans, 2000), and MgO's barriers on GaN are 2.3 eV for holes and 0.1 for electrons, against a measured 1.2 and 2.8 (Supardan and colleagues, 2019)."], "against_photoemission": "This very pair wasn't compared. In the check's La₂O₃ on GaN, the barrier for holes is 0.97 eV below one group's measured value. This design may miss by another amount.", "quench_ps": 13.8, "partly_crystallised": false, "strongest_bragg_peak_of_the_cations": 0.207, "barriers_ev": {"electrons": 1.781, "holes": 1.033}, "r2scan_gap_at_one_k_point_ev": 1.825, "largest_force_left_ev_angstrom": 0.426, "structure_from_learned_potential": {"lattice_angstrom": [[9.567, 5.524, 0.0], [-9.567, 5.524, 0.0], [0.0, 0.0, 47.252]], "sites_fractional": [["Ga", 0.0006, 0.4973, 0.5911], ["Ga", 0.1715, 0.8305, 0.5951], ["Ga", 0.0028, 0.9995, 0.5852], ["Ga", 0.1672, 0.3332, 0.5947], ["Ga", 0.3329, 0.6614, 0.5947], ["Ga", 0.3337, 0.1649, 0.5949], ["Ga", 0.5011, 0.4951, 0.5972], ["Ga", 0.6682, 0.8314, 0.5945], ["Ga", 0.5046, 0.002, 0.5842], ["Ga", 0.6677, 0.3332, 0.594], ["Ga", 0.8356, 0.6711, 0.5952], ["Ga", 0.8368, 0.1645, 0.5948], ["N", 0.1696, 0.6654, 0.5799], ["N", 0.3344, 0.9991, 0.5801], ["N", 0.1697, 0.1672, 0.5796], ["N", 0.3363, 0.4974, 0.5809], ["N", 0.5015, 0.8316, 0.5803], ["N", 0.4997, 0.3295, 0.581], ["N", 0.6658, 0.6634, 0.5812], ["N", 0.8346, 0.9989, 0.5795], ["N", 0.6719, 0.1688, 0.579], ["N", 0.8323, 0.5032, 0.5803], ["N", 0.0064, 0.8331, 0.5799], ["N", 0.0017, 0.3295, 0.5795], ["Ga", 0.1676, 0.6665, 0.5388], ["Ga", 0.3309, 0.0, 0.538], ["Ga", 0.1691, 0.1694, 0.5379], ["Ga", 0.3343, 0.4995, 0.5396], ["Ga", 0.4998, 0.8302, 0.538], ["Ga", 0.5002, 0.3337, 0.5395], ["Ga", 0.666, 0.6649, 0.5397], ["Ga", 0.8315, 0.0002, 0.5379], ["Ga", 0.6699, 0.1699, 0.5376], ["Ga", 0.8328, 0.5008, 0.539], ["Ga", 0.0004, 0.8306, 0.538], ["Ga", 0.0008, 0.3326, 0.5387], ["N", 0.0, 0.5, 0.5253], ["N", 0.1667, 0.8333, 0.5253], ["N", 0.0, 0.0, 0.5253], ["N", 0.1667, 0.3333, 0.5253], ["N", 0.3333, 0.6667, 0.5253], ["N", 0.3333, 0.1667, 0.5253], ["N", 0.5, 0.5, 0.5253], ["N", 0.6667, 0.8333, 0.5253], ["N", 0.5, 0.0, 0.5253], ["N", 0.6667, 0.3333, 0.5253], ["N", 0.8333, 0.6667, 0.5253], ["N", 0.8333, 0.1667, 0.5253], ["Ga", 0.0, 0.5, 0.4839], ["Ga", 0.1667, 0.8333, 0.4839], ["Ga", 0.0, 0.0, 0.4839], ["Ga", 0.1667, 0.3333, 0.4839], ["Ga", 0.3333, 0.6667, 0.4839], ["Ga", 0.3333, 0.1667, 0.4839], ["Ga", 0.5, 0.5, 0.4839], ["Ga", 0.6667, 0.8333, 0.4839], ["Ga", 0.5, 0.0, 0.4839], ["Ga", 0.6667, 0.3333, 0.4839], ["Ga", 0.8333, 0.6667, 0.4839], ["Ga", 0.8333, 0.1667, 0.4839], ["N", 0.1667, 0.6667, 0.4703], ["N", 0.3333, 1.0, 0.4703], ["N", 0.1667, 0.1667, 0.4703], ["N", 0.3333, 0.5, 0.4703], ["N", 0.5, 0.8333, 0.4703], ["N", 0.5, 0.3333, 0.4703], ["N", 0.6667, 0.6667, 0.4703], ["N", 0.8333, 1.0, 0.4703], ["N", 0.6667, 0.1667, 0.4703], ["N", 0.8333, 0.5, 0.4703], ["N", 0.0, 0.8333, 0.4703], ["N", 1.0, 0.3333, 0.4703], ["Ga", 0.1667, 0.6667, 0.4289], ["Ga", 0.3333, 1.0, 0.4289], ["Ga", 0.1667, 0.1667, 0.4289], ["Ga", 0.3333, 0.5, 0.4289], ["Ga", 0.5, 0.8333, 0.4289], ["Ga", 0.5, 0.3333, 0.4289], ["Ga", 0.6667, 0.6667, 0.4289], ["Ga", 0.8333, 1.0, 0.4289], ["Ga", 0.6667, 0.1667, 0.4289], ["Ga", 0.8333, 0.5, 0.4289], ["Ga", 0.0, 0.8333, 0.4289], ["Ga", 1.0, 0.3333, 0.4289], ["N", 0.0, 0.5, 0.4153], ["N", 0.1667, 0.8333, 0.4153], ["N", 0.0, 0.0, 0.4153], ["N", 0.1667, 0.3333, 0.4153], ["N", 0.3333, 0.6667, 0.4153], ["N", 0.3333, 0.1667, 0.4153], ["N", 0.5, 0.5, 0.4153], ["N", 0.6667, 0.8333, 0.4153], ["N", 0.5, 0.0, 0.4153], ["N", 0.6667, 0.3333, 0.4153], ["N", 0.8333, 0.6667, 0.4153], ["N", 0.8333, 0.1667, 0.4153], ["Ga", 0.0, 0.5, 0.3739], ["Ga", 0.1667, 0.8333, 0.3739], ["Ga", 0.0, 0.0, 0.3739], ["Ga", 0.1667, 0.3333, 0.3739], ["Ga", 0.3333, 0.6667, 0.3739], ["Ga", 0.3333, 0.1667, 0.3739], ["Ga", 0.5, 0.5, 0.3739], ["Ga", 0.6667, 0.8333, 0.3739], ["Ga", 0.5, 0.0, 0.3739], ["Ga", 0.6667, 0.3333, 0.3739], ["Ga", 0.8333, 0.6667, 0.3739], ["Ga", 0.8333, 0.1667, 0.3739], ["N", 0.1667, 0.6667, 0.3604], ["N", 0.3333, 1.0, 0.3604], ["N", 0.1667, 0.1667, 0.3604], ["N", 0.3333, 0.5, 0.3604], ["N", 0.5, 0.8333, 0.3604], ["N", 0.5, 0.3333, 0.3604], ["N", 0.6667, 0.6667, 0.3604], ["N", 0.8333, 1.0, 0.3604], ["N", 0.6667, 0.1667, 0.3604], ["N", 0.8333, 0.5, 0.3604], ["N", 0.0, 0.8333, 0.3604], ["N", 1.0, 0.3333, 0.3604], ["H", 0.3333, 1.0, 0.3388], ["H", 0.1667, 0.1667, 0.3388], ["H", 0.3333, 0.5, 0.3388], ["H", 0.5, 0.8333, 0.3388], ["H", 0.6667, 0.6667, 0.3388], ["H", 0.6667, 0.1667, 0.3388], ["H", 0.8333, 0.5, 0.3388], ["H", 0.0, 0.8333, 0.3388], ["H", 1.0, 0.3333, 0.3388], ["Ga", 0.9955, 0.4958, 0.9996], ["Ga", 0.1648, 0.8343, 0.0002], ["Ga", 0.0017, 0.0021, 0.9974], ["Ga", 0.1621, 0.3305, 0.0018], ["Ga", 0.3332, 0.6631, 0.9993], ["Ga", 0.3359, 0.1676, 0.0023], ["Ga", 0.5007, 0.4985, 0.9989], ["Ga", 0.6724, 0.8323, 0.9985], ["Ga", 0.4938, 0.9895, 0.0007], ["Ga", 0.6642, 0.3333, 0.0026], ["Ga", 0.8346, 0.6685, 0.0033], ["Ga", 0.8248, 0.1643, 0.9989], ["N", 0.1652, 0.6648, 0.0118], ["N", 0.3319, 0.9966, 0.0146], ["N", 0.1651, 0.165, 0.0135], ["N", 0.3322, 0.4976, 0.0135], ["N", 0.5017, 0.8267, 0.0131], ["N", 0.4994, 0.3353, 0.0146], ["N", 0.6645, 0.6645, 0.0136], ["N", 0.8359, 0.0021, 0.0121], ["N", 0.6588, 0.1619, 0.0136], ["N", 0.8334, 0.4987, 0.0149], ["N", 0.001, 0.8381, 0.0139], ["N", 0.9941, 0.3303, 0.0135], ["Ga", 0.1667, 0.6664, 0.0544], ["Ga", 0.3334, 0.9993, 0.0554], ["Ga", 0.1657, 0.1657, 0.055], ["Ga", 0.3338, 0.5, 0.0548], ["Ga", 0.5006, 0.8321, 0.0547], ["Ga", 0.4999, 0.3343, 0.0556], ["Ga", 0.6655, 0.6663, 0.055], ["Ga", 0.8342, 0.0003, 0.0541], ["Ga", 0.6658, 0.1657, 0.0551], ["Ga", 0.8339, 0.4998, 0.0558], ["Ga", 0.0009, 0.8353, 0.0552], ["Ga", 0.9988, 0.3328, 0.0549], ["N", 0.0, 0.5, 0.0685], ["N", 0.1667, 0.8333, 0.0685], ["N", 0.0, 0.0, 0.0685], ["N", 0.1667, 0.3333, 0.0685], ["N", 0.3333, 0.6667, 0.0685], ["N", 0.3333, 0.1667, 0.0685], ["N", 0.5, 0.5, 0.0685], ["N", 0.6667, 0.8333, 0.0685], ["N", 0.5, 0.0, 0.0685], ["N", 0.6667, 0.3333, 0.0685], ["N", 0.8333, 0.6667, 0.0685], ["N", 0.8333, 0.1667, 0.0685], ["Ga", 0.0, 0.5, 0.1099], ["Ga", 0.1667, 0.8333, 0.1099], ["Ga", 0.0, 0.0, 0.1099], ["Ga", 0.1667, 0.3333, 0.1099], ["Ga", 0.3333, 0.6667, 0.1099], ["Ga", 0.3333, 0.1667, 0.1099], ["Ga", 0.5, 0.5, 0.1099], ["Ga", 0.6667, 0.8333, 0.1099], ["Ga", 0.5, 0.0, 0.1099], ["Ga", 0.6667, 0.3333, 0.1099], ["Ga", 0.8333, 0.6667, 0.1099], ["Ga", 0.8333, 0.1667, 0.1099], ["N", 0.1667, 0.6667, 0.1235], ["N", 0.3333, 1.0, 0.1235], ["N", 0.1667, 0.1667, 0.1235], ["N", 0.3333, 0.5, 0.1235], ["N", 0.5, 0.8333, 0.1235], ["N", 0.5, 0.3333, 0.1235], ["N", 0.6667, 0.6667, 0.1235], ["N", 0.8333, 1.0, 0.1235], ["N", 0.6667, 0.1667, 0.1235], ["N", 0.8333, 0.5, 0.1235], ["N", 0.0, 0.8333, 0.1235], ["N", 1.0, 0.3333, 0.1235], ["Ga", 0.1667, 0.6667, 0.1649], ["Ga", 0.3333, 1.0, 0.1649], ["Ga", 0.1667, 0.1667, 0.1649], ["Ga", 0.3333, 0.5, 0.1649], ["Ga", 0.5, 0.8333, 0.1649], ["Ga", 0.5, 0.3333, 0.1649], ["Ga", 0.6667, 0.6667, 0.1649], ["Ga", 0.8333, 1.0, 0.1649], ["Ga", 0.6667, 0.1667, 0.1649], ["Ga", 0.8333, 0.5, 0.1649], ["Ga", 0.0, 0.8333, 0.1649], ["Ga", 1.0, 0.3333, 0.1649], ["N", 0.0, 0.5, 0.1784], ["N", 0.1667, 0.8333, 0.1784], ["N", 0.0, 0.0, 0.1784], ["N", 0.1667, 0.3333, 0.1784], ["N", 0.3333, 0.6667, 0.1784], ["N", 0.3333, 0.1667, 0.1784], ["N", 0.5, 0.5, 0.1784], ["N", 0.6667, 0.8333, 0.1784], ["N", 0.5, 0.0, 0.1784], ["N", 0.6667, 0.3333, 0.1784], ["N", 0.8333, 0.6667, 0.1784], ["N", 0.8333, 0.1667, 0.1784], ["Ga", 0.0, 0.5, 0.2199], ["Ga", 0.1667, 0.8333, 0.2199], ["Ga", 0.0, 0.0, 0.2199], ["Ga", 0.1667, 0.3333, 0.2199], ["Ga", 0.3333, 0.6667, 0.2199], ["Ga", 0.3333, 0.1667, 0.2199], ["Ga", 0.5, 0.5, 0.2199], ["Ga", 0.6667, 0.8333, 0.2199], ["Ga", 0.5, 0.0, 0.2199], ["Ga", 0.6667, 0.3333, 0.2199], ["Ga", 0.8333, 0.6667, 0.2199], ["Ga", 0.8333, 0.1667, 0.2199], ["N", 0.1667, 0.6667, 0.2334], ["N", 0.3333, 1.0, 0.2334], ["N", 0.1667, 0.1667, 0.2334], ["N", 0.3333, 0.5, 0.2334], ["N", 0.5, 0.8333, 0.2334], ["N", 0.5, 0.3333, 0.2334], ["N", 0.6667, 0.6667, 0.2334], ["N", 0.8333, 1.0, 0.2334], ["N", 0.6667, 0.1667, 0.2334], ["N", 0.8333, 0.5, 0.2334], ["N", 0.0, 0.8333, 0.2334], ["N", 1.0, 0.3333, 0.2334], ["H", 0.3333, 1.0, 0.255], ["H", 0.1667, 0.1667, 0.255], ["H", 0.3333, 0.5, 0.255], ["H", 0.5, 0.8333, 0.255], ["H", 0.6667, 0.6667, 0.255], ["H", 0.6667, 0.1667, 0.255], ["H", 0.8333, 0.5, 0.255], ["H", 0.0, 0.8333, 0.255], ["H", 1.0, 0.3333, 0.255], ["O", 0.6189, 0.2796, 0.7149], ["La", 0.122, 0.0255, 0.8765], ["La", 0.9111, 0.117, 0.8384], ["O", 0.2573, 0.0379, 0.9138], ["La", 0.5346, 0.4521, 0.907], ["O", 0.9814, 0.0415, 0.7987], ["O", 0.7452, 0.4893, 0.7568], ["Al", 0.4415, 0.4449, 0.7756], ["O", 0.978, 0.4761, 0.6289], ["O", 0.3932, 0.7044, 0.8369], ["La", 0.5332, 0.8278, 0.9299], ["O", 0.2638, 0.3254, 0.7834], ["O", 0.3436, 0.1572, 0.9638], ["O", 0.1767, 0.3144, 0.633], ["La", 0.7121, 0.3323, 0.7959], ["O", 0.4866, 0.5, 0.86], ["O", 0.4294, 0.0398, 0.6885], ["O", 0.6967, 0.855, 0.632], ["O", 0.3263, 0.6383, 0.9591], ["Al", 0.1229, 0.3563, 0.7836], ["Al", 0.7846, 0.7001, 0.7067], ["O", 0.6498, 0.5307, 0.6983], ["O", 0.194, 0.9619, 0.8379], ["O", 0.4785, 0.9547, 0.962], ["La", 0.4028, 0.7609, 0.7879], ["O", 0.7868, 0.5434, 0.9163], ["Al", 0.0506, 0.5078, 0.8114], ["O", 0.0323, 0.0111, 0.9566], ["O", 0.4998, 0.051, 0.7957], ["La", 0.0086, 0.6445, 0.6624], ["O", 0.5328, 0.4096, 0.8012], ["La", 0.6208, 0.7719, 0.8558], ["O", 0.5947, 0.2657, 0.893], ["O", 0.6704, 0.9438, 0.8182], ["La", 0.5169, 0.0666, 0.7381], ["O", 0.3273, 0.721, 0.8988], ["Al", 0.5848, 0.0375, 0.8255], ["O", 0.7105, 0.4389, 0.8422], ["O", 0.0035, 0.0292, 0.6563], ["La", 0.9716, 0.2509, 0.9311], ["O", 0.8682, 0.3962, 0.6781], ["O", 0.0944, 0.5626, 0.8461], ["O", 0.4821, 0.9985, 0.8563], ["La", 0.1573, 0.8731, 0.7266], ["O", 0.8796, 0.943, 0.8762], ["Al", 0.9316, 0.0149, 0.693], ["O", 0.4833, 0.6187, 0.7683], ["La", 0.3587, 0.5112, 0.6644], ["O", 0.7048, 0.6788, 0.8241], ["La", 0.8854, 0.501, 0.8746], ["La", 0.148, 0.6737, 0.9302], ["Al", 0.837, 0.3238, 0.6444], ["O", 0.9446, 0.704, 0.7062], ["O", 0.9913, 0.3225, 0.8096], ["O", 0.461, 0.3916, 0.7418], ["La", 0.2448, 0.4782, 0.8695], ["O", 0.726, 0.1886, 0.8444], ["O", 0.9665, 0.4888, 0.9596], ["Al", 0.1953, 0.0178, 0.9485], ["O", 0.0258, 0.4346, 0.902], ["O", 0.8731, 0.7297, 0.633], ["La", 0.8481, 0.6978, 0.7833], ["O", 0.8467, 0.6621, 0.9649], ["O", 0.6757, 0.3142, 0.6327], ["O", 0.3151, 0.4409, 0.9131], ["O", 0.0575, 0.7377, 0.8901], ["O", 0.7391, 0.7543, 0.7387], ["Al", 0.3198, 0.4773, 0.9493], ["Al", 0.2815, 0.6519, 0.7155], ["O", 0.0366, 0.2645, 0.7533], ["La", 0.3969, 0.8778, 0.6571], ["O", 0.305, 0.1393, 0.633], ["O", 0.8042, 0.8367, 0.6841], ["O", 0.1638, 0.8523, 0.9609], ["La", 0.9132, 0.3408, 0.7212], ["O", 0.2926, 0.7652, 0.7433], ["Al", 0.1815, 0.1741, 0.6499], ["O", 0.7509, 0.1983, 0.7586], ["Al", 0.616, 0.1362, 0.8762], ["O", 0.8671, 0.1151, 0.708], ["Al", 0.5661, 0.7289, 0.7379], ["O", 0.4785, 0.4919, 0.9597], ["O", 0.6671, 0.3576, 0.9632], ["Al", 0.8168, 0.5036, 0.951], ["O", 0.8217, 0.17, 0.6325], ["La", 0.2582, 0.8042, 0.8592], ["O", 0.6445, 0.0512, 0.9049], ["O", 0.2276, 0.7254, 0.6873], ["Al", 0.5984, 0.4993, 0.8333], ["Al", 0.625, 0.4281, 0.7292], ["O", 0.3526, 0.6657, 0.6331], ["O", 0.8027, 0.1718, 0.9606], ["La", 0.8422, 0.7962, 0.9279], ["La", 0.8335, 0.0376, 0.7605], ["O", 0.1256, 0.2353, 0.8627], ["O", 0.1598, 0.344, 0.9625], ["O", 0.1871, 0.5397, 0.7876], ["O", 0.4555, 0.6837, 0.7076], ["La", 0.2086, 0.0592, 0.7946], ["O", 0.9231, 0.542, 0.7999], ["O", 0.2848, 0.2662, 0.6801], ["O", 0.1809, 0.469, 0.7106], ["O", 0.5895, 0.8892, 0.7513], ["La", 0.5186, 0.2852, 0.6695], ["La", 0.5348, 0.1524, 0.9381], ["O", 0.3107, 0.0879, 0.7487], ["O", 0.0708, 0.8476, 0.772], ["O", 0.6297, 0.6989, 0.9046], ["O", 0.7029, 0.8349, 0.9597], ["La", 0.2223, 0.2531, 0.7283], ["Al", 0.8381, 0.8565, 0.6475], ["O", 0.4995, 0.4707, 0.6356], ["O", 0.1934, 0.8218, 0.6332], ["O", 0.0536, 0.0222, 0.7172]]}, "structure_after_r2scan": {"lattice_angstrom": [[9.567, 5.524, 0.0], [-9.567, 5.524, 0.0], [0.0, 0.0, 47.252]], "sites_fractional": [["Ga", 0.999, 0.4997, 0.5921], ["Ga", 0.1684, 0.8309, 0.5953], ["Ga", 0.0017, 0.001, 0.5863], ["Ga", 0.1666, 0.3363, 0.5952], ["Ga", 0.3323, 0.6637, 0.5952], ["Ga", 0.331, 0.1667, 0.5958], ["Ga", 0.5, 0.4972, 0.5974], ["Ga", 0.666, 0.8339, 0.5946], ["Ga", 0.5042, 0.0037, 0.5849], ["Ga", 0.6657, 0.3344, 0.5941], ["Ga", 0.8334, 0.6752, 0.5956], ["Ga", 0.8368, 0.1676, 0.5955], ["N", 0.1684, 0.6665, 0.5801], ["N", 0.3336, 0.0011, 0.5807], ["N", 0.1681, 0.1692, 0.5799], ["N", 0.3357, 0.4999, 0.5811], ["N", 0.4998, 0.8331, 0.5801], ["N", 0.4976, 0.3305, 0.5811], ["N", 0.6644, 0.6661, 0.5812], ["N", 0.8343, 0.0017, 0.5797], ["N", 0.6716, 0.1703, 0.5792], ["N", 0.8305, 0.506, 0.5807], ["N", 0.0046, 0.8345, 0.5798], ["N", 0.0013, 0.333, 0.5797], ["Ga", 0.1673, 0.6663, 0.5392], ["Ga", 0.3309, 0.0003, 0.5385], ["Ga", 0.1687, 0.1695, 0.5384], ["Ga", 0.3342, 0.4998, 0.5399], ["Ga", 0.4995, 0.8305, 0.5383], ["Ga", 0.4998, 0.3338, 0.5399], ["Ga", 0.6658, 0.6652, 0.5399], ["Ga", 0.8318, 0.0007, 0.5383], ["Ga", 0.6699, 0.1699, 0.5379], ["Ga", 0.8327, 0.5013, 0.5394], ["Ga", 0.0001, 0.8311, 0.5383], ["Ga", 0.0009, 0.3333, 0.5391], ["N", 0.0, 0.5, 0.5253], ["N", 0.1667, 0.8333, 0.5253], ["N", 0.0, 0.0, 0.5253], ["N", 0.1667, 0.3333, 0.5253], ["N", 0.3333, 0.6667, 0.5253], ["N", 0.3333, 0.1667, 0.5253], ["N", 0.5, 0.5, 0.5253], ["N", 0.6667, 0.8333, 0.5253], ["N", 0.5, 0.0, 0.5253], ["N", 0.6667, 0.3333, 0.5253], ["N", 0.8333, 0.6667, 0.5253], ["N", 0.8333, 0.1667, 0.5253], ["Ga", 0.0, 0.5, 0.4839], ["Ga", 0.1667, 0.8333, 0.4839], ["Ga", 0.0, 0.0, 0.4839], ["Ga", 0.1667, 0.3333, 0.4839], ["Ga", 0.3333, 0.6667, 0.4839], ["Ga", 0.3333, 0.1667, 0.4839], ["Ga", 0.5, 0.5, 0.4839], ["Ga", 0.6667, 0.8333, 0.4839], ["Ga", 0.5, 0.0, 0.4839], ["Ga", 0.6667, 0.3333, 0.4839], ["Ga", 0.8333, 0.6667, 0.4839], ["Ga", 0.8333, 0.1667, 0.4839], ["N", 0.1667, 0.6667, 0.4703], ["N", 0.3333, 1.0, 0.4703], ["N", 0.1667, 0.1667, 0.4703], ["N", 0.3333, 0.5, 0.4703], ["N", 0.5, 0.8333, 0.4703], ["N", 0.5, 0.3333, 0.4703], ["N", 0.6667, 0.6667, 0.4703], ["N", 0.8333, 1.0, 0.4703], ["N", 0.6667, 0.1667, 0.4703], ["N", 0.8333, 0.5, 0.4703], ["N", 0.0, 0.8333, 0.4703], ["N", 1.0, 0.3333, 0.4703], ["Ga", 0.1667, 0.6667, 0.4289], ["Ga", 0.3333, 1.0, 0.4289], ["Ga", 0.1667, 0.1667, 0.4289], ["Ga", 0.3333, 0.5, 0.4289], ["Ga", 0.5, 0.8333, 0.4289], ["Ga", 0.5, 0.3333, 0.4289], ["Ga", 0.6667, 0.6667, 0.4289], ["Ga", 0.8333, 1.0, 0.4289], ["Ga", 0.6667, 0.1667, 0.4289], ["Ga", 0.8333, 0.5, 0.4289], ["Ga", 0.0, 0.8333, 0.4289], ["Ga", 1.0, 0.3333, 0.4289], ["N", 0.0, 0.5, 0.4153], ["N", 0.1667, 0.8333, 0.4153], ["N", 0.0, 0.0, 0.4153], ["N", 0.1667, 0.3333, 0.4153], ["N", 0.3333, 0.6667, 0.4153], ["N", 0.3333, 0.1667, 0.4153], ["N", 0.5, 0.5, 0.4153], ["N", 0.6667, 0.8333, 0.4153], ["N", 0.5, 0.0, 0.4153], ["N", 0.6667, 0.3333, 0.4153], ["N", 0.8333, 0.6667, 0.4153], ["N", 0.8333, 0.1667, 0.4153], ["Ga", 0.0, 0.5, 0.3739], ["Ga", 0.1667, 0.8333, 0.3739], ["Ga", 0.0, 0.0, 0.3739], ["Ga", 0.1667, 0.3333, 0.3739], ["Ga", 0.3333, 0.6667, 0.3739], ["Ga", 0.3333, 0.1667, 0.3739], ["Ga", 0.5, 0.5, 0.3739], ["Ga", 0.6667, 0.8333, 0.3739], ["Ga", 0.5, 0.0, 0.3739], ["Ga", 0.6667, 0.3333, 0.3739], ["Ga", 0.8333, 0.6667, 0.3739], ["Ga", 0.8333, 0.1667, 0.3739], ["N", 0.1667, 0.6667, 0.3604], ["N", 0.3333, 1.0, 0.3604], ["N", 0.1667, 0.1667, 0.3604], ["N", 0.3333, 0.5, 0.3604], ["N", 0.5, 0.8333, 0.3604], ["N", 0.5, 0.3333, 0.3604], ["N", 0.6667, 0.6667, 0.3604], ["N", 0.8333, 1.0, 0.3604], ["N", 0.6667, 0.1667, 0.3604], ["N", 0.8333, 0.5, 0.3604], ["N", 0.0, 0.8333, 0.3604], ["N", 1.0, 0.3333, 0.3604], ["H", 0.3333, 1.0, 0.3388], ["H", 0.1667, 0.1667, 0.3388], ["H", 0.3333, 0.5, 0.3388], ["H", 0.5, 0.8333, 0.3388], ["H", 0.6667, 0.6667, 0.3388], ["H", 0.6667, 0.1667, 0.3388], ["H", 0.8333, 0.5, 0.3388], ["H", 0.0, 0.8333, 0.3388], ["H", 1.0, 0.3333, 0.3388], ["Ga", 0.9913, 0.4913, 0.9992], ["Ga", 0.1639, 0.8282, 0.0013], ["Ga", 0.0004, 0.9969, 0.9977], ["Ga", 0.1584, 0.3262, 0.9995], ["Ga", 0.3315, 0.6571, 0.9987], ["Ga", 0.3326, 0.1635, 0.0023], ["Ga", 0.4973, 0.4935, 0.9977], ["Ga", 0.6713, 0.8289, 0.9982], ["Ga", 0.4942, 0.9888, 1.0], ["Ga", 0.6625, 0.3292, 0.0029], ["Ga", 0.8325, 0.6656, 0.0022], ["Ga", 0.8257, 0.1605, 0.9992], ["N", 0.1638, 0.6586, 0.012], ["N", 0.3315, 0.9935, 0.0147], ["N", 0.1628, 0.1627, 0.0132], ["N", 0.3294, 0.4922, 0.013], ["N", 0.4997, 0.824, 0.0124], ["N", 0.497, 0.3314, 0.0144], ["N", 0.662, 0.6602, 0.0132], ["N", 0.8349, 0.9971, 0.0124], ["N", 0.6593, 0.1591, 0.0138], ["N", 0.8313, 0.4968, 0.0148], ["N", 0.9992, 0.8329, 0.0141], ["N", 0.9934, 0.328, 0.0132], ["Ga", 0.1665, 0.6652, 0.0542], ["Ga", 0.3337, 0.9992, 0.0553], ["Ga", 0.1652, 0.166, 0.0546], ["Ga", 0.3331, 0.4989, 0.0542], ["Ga", 0.5002, 0.8317, 0.0542], ["Ga", 0.4995, 0.3341, 0.0553], ["Ga", 0.6651, 0.6656, 0.0545], ["Ga", 0.834, 0.9995, 0.054], ["Ga", 0.6657, 0.1652, 0.0549], ["Ga", 0.8338, 0.5, 0.0555], ["Ga", 0.0001, 0.8344, 0.055], ["Ga", 0.9992, 0.3327, 0.0545], ["N", 0.0, 0.5, 0.0685], ["N", 0.1667, 0.8333, 0.0685], ["N", 0.0, 0.0, 0.0685], ["N", 0.1667, 0.3333, 0.0685], ["N", 0.3333, 0.6667, 0.0685], ["N", 0.3333, 0.1667, 0.0685], ["N", 0.5, 0.5, 0.0685], ["N", 0.6667, 0.8333, 0.0685], ["N", 0.5, 0.0, 0.0685], ["N", 0.6667, 0.3333, 0.0685], ["N", 0.8333, 0.6667, 0.0685], ["N", 0.8333, 0.1667, 0.0685], ["Ga", 0.0, 0.5, 0.1099], ["Ga", 0.1667, 0.8333, 0.1099], ["Ga", 0.0, 0.0, 0.1099], ["Ga", 0.1667, 0.3333, 0.1099], ["Ga", 0.3333, 0.6667, 0.1099], ["Ga", 0.3333, 0.1667, 0.1099], ["Ga", 0.5, 0.5, 0.1099], ["Ga", 0.6667, 0.8333, 0.1099], ["Ga", 0.5, 0.0, 0.1099], ["Ga", 0.6667, 0.3333, 0.1099], ["Ga", 0.8333, 0.6667, 0.1099], ["Ga", 0.8333, 0.1667, 0.1099], ["N", 0.1667, 0.6667, 0.1235], ["N", 0.3333, 1.0, 0.1235], ["N", 0.1667, 0.1667, 0.1235], ["N", 0.3333, 0.5, 0.1235], ["N", 0.5, 0.8333, 0.1235], ["N", 0.5, 0.3333, 0.1235], ["N", 0.6667, 0.6667, 0.1235], ["N", 0.8333, 1.0, 0.1235], ["N", 0.6667, 0.1667, 0.1235], ["N", 0.8333, 0.5, 0.1235], ["N", 0.0, 0.8333, 0.1235], ["N", 1.0, 0.3333, 0.1235], ["Ga", 0.1667, 0.6667, 0.1649], ["Ga", 0.3333, 1.0, 0.1649], ["Ga", 0.1667, 0.1667, 0.1649], ["Ga", 0.3333, 0.5, 0.1649], ["Ga", 0.5, 0.8333, 0.1649], ["Ga", 0.5, 0.3333, 0.1649], ["Ga", 0.6667, 0.6667, 0.1649], ["Ga", 0.8333, 1.0, 0.1649], ["Ga", 0.6667, 0.1667, 0.1649], ["Ga", 0.8333, 0.5, 0.1649], ["Ga", 0.0, 0.8333, 0.1649], ["Ga", 1.0, 0.3333, 0.1649], ["N", 0.0, 0.5, 0.1784], ["N", 0.1667, 0.8333, 0.1784], ["N", 0.0, 0.0, 0.1784], ["N", 0.1667, 0.3333, 0.1784], ["N", 0.3333, 0.6667, 0.1784], ["N", 0.3333, 0.1667, 0.1784], ["N", 0.5, 0.5, 0.1784], ["N", 0.6667, 0.8333, 0.1784], ["N", 0.5, 0.0, 0.1784], ["N", 0.6667, 0.3333, 0.1784], ["N", 0.8333, 0.6667, 0.1784], ["N", 0.8333, 0.1667, 0.1784], ["Ga", 0.0, 0.5, 0.2199], ["Ga", 0.1667, 0.8333, 0.2199], ["Ga", 0.0, 0.0, 0.2199], ["Ga", 0.1667, 0.3333, 0.2199], ["Ga", 0.3333, 0.6667, 0.2199], ["Ga", 0.3333, 0.1667, 0.2199], ["Ga", 0.5, 0.5, 0.2199], ["Ga", 0.6667, 0.8333, 0.2199], ["Ga", 0.5, 0.0, 0.2199], ["Ga", 0.6667, 0.3333, 0.2199], ["Ga", 0.8333, 0.6667, 0.2199], ["Ga", 0.8333, 0.1667, 0.2199], ["N", 0.1667, 0.6667, 0.2334], ["N", 0.3333, 1.0, 0.2334], ["N", 0.1667, 0.1667, 0.2334], ["N", 0.3333, 0.5, 0.2334], ["N", 0.5, 0.8333, 0.2334], ["N", 0.5, 0.3333, 0.2334], ["N", 0.6667, 0.6667, 0.2334], ["N", 0.8333, 1.0, 0.2334], ["N", 0.6667, 0.1667, 0.2334], ["N", 0.8333, 0.5, 0.2334], ["N", 0.0, 0.8333, 0.2334], ["N", 1.0, 0.3333, 0.2334], ["H", 0.3333, 1.0, 0.255], ["H", 0.1667, 0.1667, 0.255], ["H", 0.3333, 0.5, 0.255], ["H", 0.5, 0.8333, 0.255], ["H", 0.6667, 0.6667, 0.255], ["H", 0.6667, 0.1667, 0.255], ["H", 0.8333, 0.5, 0.255], ["H", 0.0, 0.8333, 0.255], ["H", 1.0, 0.3333, 0.255], ["O", 0.604, 0.2926, 0.7159], ["La", 0.1596, 0.0928, 0.8807], ["La", 0.9088, 0.1345, 0.8413], ["O", 0.2491, 0.0094, 0.9148], ["La", 0.5386, 0.4651, 0.8986], ["O", 0.9703, 0.0576, 0.8014], ["O", 0.738, 0.5031, 0.7562], ["Al", 0.4284, 0.4649, 0.7761], ["O", 0.9706, 0.4825, 0.6297], ["O", 0.3786, 0.7286, 0.8346], ["La", 0.5263, 0.821, 0.9314], ["O", 0.252, 0.3477, 0.7845], ["O", 0.3315, 0.1435, 0.964], ["O", 0.1772, 0.3246, 0.6334], ["La", 0.6845, 0.3372, 0.7959], ["O", 0.4665, 0.5365, 0.8563], ["O", 0.4223, 0.0501, 0.6886], ["O", 0.6903, 0.8639, 0.6317], ["O", 0.3265, 0.63, 0.9581], ["Al", 0.1066, 0.3722, 0.7852], ["Al", 0.7661, 0.7141, 0.7071], ["O", 0.6293, 0.5443, 0.6988], ["O", 0.1978, 0.9944, 0.8424], ["O", 0.4814, 0.9612, 0.961], ["La", 0.3717, 0.7745, 0.787], ["O", 0.7692, 0.5212, 0.9152], ["Al", 0.0317, 0.5248, 0.8122], ["O", 0.0277, 0.9925, 0.9575], ["O", 0.4696, 0.0497, 0.7981], ["La", 0.9902, 0.6491, 0.6634], ["O", 0.5339, 0.4435, 0.8011], ["La", 0.5903, 0.7942, 0.8548], ["O", 0.5172, 0.2325, 0.8901], ["O", 0.6795, 0.9772, 0.816], ["La", 0.4963, 0.075, 0.7383], ["O", 0.3287, 0.7251, 0.8982], ["Al", 0.5761, 0.0493, 0.8251], ["O", 0.6711, 0.4657, 0.8536], ["O", 0.9972, 0.0407, 0.6574], ["La", 0.9366, 0.2251, 0.9256], ["O", 0.8496, 0.402, 0.6784], ["O", 0.0975, 0.6019, 0.8447], ["O", 0.5035, 0.9884, 0.8594], ["La", 0.1338, 0.8843, 0.7285], ["O", 0.921, 0.0091, 0.8865], ["Al", 0.9166, 0.0298, 0.6938], ["O", 0.4625, 0.6351, 0.7684], ["La", 0.3679, 0.5234, 0.6655], ["O", 0.7007, 0.7105, 0.8243], ["La", 0.886, 0.517, 0.8724], ["La", 0.1395, 0.6584, 0.9305], ["Al", 0.8319, 0.3283, 0.6451], ["O", 0.9253, 0.7165, 0.706], ["O", 0.9884, 0.344, 0.8138], ["O", 0.4481, 0.4049, 0.7432], ["La", 0.2335, 0.4953, 0.8677], ["O", 0.7003, 0.2183, 0.8412], ["O", 0.9567, 0.4858, 0.9597], ["Al", 0.1881, 0.9964, 0.9493], ["O", 0.0208, 0.4344, 0.8984], ["O", 0.8658, 0.7415, 0.6331], ["La", 0.8274, 0.7066, 0.7839], ["O", 0.8384, 0.6584, 0.9635], ["O", 0.6675, 0.3095, 0.6325], ["O", 0.3107, 0.4303, 0.9102], ["O", 0.0424, 0.7281, 0.8937], ["O", 0.7204, 0.7673, 0.7392], ["Al", 0.3125, 0.4616, 0.9468], ["Al", 0.2631, 0.6604, 0.7158], ["O", 0.0147, 0.2715, 0.7561], ["La", 0.3793, 0.8787, 0.6585], ["O", 0.2981, 0.1452, 0.6339], ["O", 0.7899, 0.8521, 0.6844], ["O", 0.1626, 0.8356, 0.9623], ["La", 0.8943, 0.3482, 0.7226], ["O", 0.275, 0.7804, 0.7421], ["Al", 0.177, 0.1841, 0.6511], ["O", 0.729, 0.211, 0.7613], ["Al", 0.6092, 0.1574, 0.875], ["O", 0.8525, 0.1312, 0.7081], ["Al", 0.5486, 0.7451, 0.7384], ["O", 0.4702, 0.4794, 0.9589], ["O", 0.6626, 0.3487, 0.9639], ["Al", 0.8054, 0.4975, 0.9503], ["O", 0.8296, 0.1804, 0.633], ["La", 0.2525, 0.8316, 0.8631], ["O", 0.6959, 0.1288, 0.9032], ["O", 0.2051, 0.7284, 0.6876], ["Al", 0.59, 0.5338, 0.8334], ["Al", 0.6109, 0.4423, 0.7297], ["O", 0.3526, 0.6721, 0.6335], ["O", 0.8046, 0.1553, 0.9613], ["La", 0.848, 0.8029, 0.9258], ["La", 0.8111, 0.0481, 0.7652], ["O", 0.1371, 0.2609, 0.8559], ["O", 0.1497, 0.3343, 0.9603], ["O", 0.1532, 0.5533, 0.7852], ["O", 0.4391, 0.6979, 0.7076], ["La", 0.1908, 0.0718, 0.7971], ["O", 0.8845, 0.5407, 0.8072], ["O", 0.2802, 0.2777, 0.6811], ["O", 0.1647, 0.4768, 0.7133], ["O", 0.5708, 0.9044, 0.7514], ["La", 0.5137, 0.2882, 0.6702], ["La", 0.5193, 0.1565, 0.9365], ["O", 0.2925, 0.0966, 0.7506], ["O", 0.0544, 0.8553, 0.775], ["O", 0.638, 0.7239, 0.9013], ["O", 0.6955, 0.8271, 0.9594], ["La", 0.2042, 0.2689, 0.7295], ["Al", 0.8322, 0.8698, 0.648], ["O", 0.5012, 0.4781, 0.6357], ["O", 0.1794, 0.8219, 0.6332], ["O", 0.038, 0.0376, 0.7183]]}, "definitions": "The barrier for holes is the channel's valence edge less the insulator's, and that for electrons is the insulator's conduction edge less the channel's. By our own rule, the glass's valence edge passes over one filled level for every 20 anions, which in oxides usually puts it 0.2 to 0.7 eV under the highest, and with nitrogen can put it further. Its conduction edge passes over up to as many empty levels that are spread over fewer than ten atoms.", "run_times": ["r²SCAN and HSE06 on the channel's crystal (4 atoms): 11 s on 16 vCPUs (Intel Xeon).", "melt, quench and vibrations of the glass with PET-MAD, 6 runs (100 atoms): 806 to 864 s each on 4 vCPUs (Intel Xeon).", "r²SCAN relaxation of the glass in the DFT code, 6 runs (100 atoms): 93 to 363 s each on 16 vCPUs (AMD EPYC, Intel Xeon).", "levels of the glass in the DFT code, once with HSE06 and twice with dielectric-dependent PBE0, 6 runs (100 atoms): 216 to 385 s each on 16 vCPUs (AMD EPYC).", "melt and quench of the insulator on the channel with PET-MAD, 10 runs (282 atoms): 1,189 to 6,987 s each on 16 vCPUs (AMD EPYC).", "r²SCAN relaxation of the stack in the DFT code, 10 runs (372 atoms): 440 to 746 s each on 16 vCPUs (AMD EPYC, Intel Xeon)."]}